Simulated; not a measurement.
{"series": "direct exchange between the top two layers, as the cover changes (dopant: Sn; crystal: Ge; face: (001)-2×1)", "what_changes": "the cover", "about": "These values are gathered from the members' own records, and the series may have further members that aren't given here. A pair of members is compared in the methods that have both. The methods disagree on it if two put it in opposite orders, each by more than any stated margin, and it's otherwise too close to tell if one is within that margin. Signs are counted likewise. A percentage is null where the mean size is within the margin. Agreement between methods doesn't show that they're right.", "quantities": [{"quantity": "the barrier from the lowest earlier minimum on the surface to the saddle, in eV", "methods_and_checks": [{"for": ["Cl", "none"], "about": "Plane-wave PAW DFT on slabs in the DFT code, with no zero-point terms. A learned potential proposed the structures, r²SCAN+rVV10 converged them, and any other method is a single point on those. This sort of step hasn't been checked against measurements. Where 17 of our saddles' energies from the gas were set against experiments, mostly for small molecules on silicon and metals, r²SCAN+rVV10 was off by 0.38 eV on average (70% of their mean size), and too low in 16. On the same structures the error was 0.30 eV (55%) in rev-vdW-DF2, 0.28 eV (51%) in RPBE. RPBE has no dispersion term, so can put a state that dispersion binds, as it does a large adsorbed molecule, far too high. The methods' agreement is therefore also counted without it."}, {"for": ["H"], "about": "Plane-wave PAW DFT on slabs in the DFT code, with no zero-point terms. A learned potential proposed the structures, r²SCAN+rVV10 converged them, and any other method is a single point on those. This sort of step hasn't been checked against measurements. Where 17 of our saddles' energies from the gas were set against experiments, mostly for small molecules on silicon and metals, r²SCAN+rVV10 was off by 0.38 eV on average (70% of their mean size), and too low in 16. On the same structures the error was 0.30 eV (55%) in rev-vdW-DF2, 0.28 eV (51%) in RPBE. RPBE has no dispersion term, so can put a state that dispersion binds, as it does a large adsorbed molecule, far too high. The methods' agreement is therefore also counted without it. A value “on a cluster” is a hybrid's on the slab, corrected to the named method on a cluster that is cut from it, and so isn't independent of that hybrid's."}], "members": [{"member": "Cl", "note": "Its own record lists a doubt. The program warned of one of its states in HSE06-D3(BJ).", "r²SCAN+rVV10": 2.27, "HSE06-D3(BJ)": 2.54, "rev-vdW-DF2": 1.48, "RPBE": 1.65}, {"member": "H", "r²SCAN+rVV10": 2.73, "HSE06-D3(BJ)": 2.89, "rev-vdW-DF2": 2.13, "RPBE": 2.15, "ωB97M-V on a cluster": 3.3}, {"member": "none", "note": "Its own record lists a doubt. In one of its states a bare dimer is flat, and the methods disagree on what that costs. The program warned of one of its states in HSE06-D3(BJ).", "r²SCAN+rVV10": 1.37, "HSE06-D3(BJ)": 1.52, "rev-vdW-DF2": 1.01, "RPBE": 1.02}], "agreement": {"margin": 0.03, "all methods but RPBE and ωB97M-V on a cluster": {"on_each_member's_sign": {"agree": 3, "disagree": 0}, "on_each_pair's_order": {"agree": 3, "disagree": 0}}, "all methods": {"on_each_member's_sign": {"agree": 3, "disagree": 0}, "on_each_pair's_order": {"agree": 3, "disagree": 0}}, "HSE06-D3(BJ) against r²SCAN+rVV10": {"on_each_member's_sign": {"agree": 3, "disagree": 0}, "on_each_pair's_order": {"agree": 3, "disagree": 0}, "mean_difference": 0.193, "mean_absolute_difference_as_percent_of_the_mean_size": 9.1, "mean_absolute_difference_in_changes_between_members_as_percent_of_their_mean_size": 8.8}, "rev-vdW-DF2 against r²SCAN+rVV10": {"on_each_member's_sign": {"agree": 3, "disagree": 0}, "on_each_pair's_order": {"agree": 3, "disagree": 0}, "mean_difference": -0.583, "mean_absolute_difference_as_percent_of_the_mean_size": 27.5, "mean_absolute_difference_in_changes_between_members_as_percent_of_their_mean_size": 31.6}, "RPBE against r²SCAN+rVV10": {"on_each_member's_sign": {"agree": 3, "disagree": 0}, "on_each_pair's_order": {"agree": 3, "disagree": 0}, "mean_difference": -0.517, "mean_absolute_difference_as_percent_of_the_mean_size": 24.3, "mean_absolute_difference_in_changes_between_members_as_percent_of_their_mean_size": 19.9}}}, {"quantity": "the largest rise on the whole way from the reactants to the products, any desorption included, in eV", "methods_and_checks": [{"for": ["Cl", "none"], "about": "Plane-wave PAW DFT on slabs in the DFT code, with no zero-point terms. A learned potential proposed the structures, r²SCAN+rVV10 converged them, and any other method is a single point on those. This sort of step hasn't been checked against measurements. Where 17 of our saddles' energies from the gas were set against experiments, mostly for small molecules on silicon and metals, r²SCAN+rVV10 was off by 0.38 eV on average (70% of their mean size), and too low in 16. On the same structures the error was 0.30 eV (55%) in rev-vdW-DF2, 0.28 eV (51%) in RPBE. RPBE has no dispersion term, so can put a state that dispersion binds, as it does a large adsorbed molecule, far too high. The methods' agreement is therefore also counted without it."}, {"for": ["H"], "about": "Plane-wave PAW DFT on slabs in the DFT code, with no zero-point terms. A learned potential proposed the structures, r²SCAN+rVV10 converged them, and any other method is a single point on those. This sort of step hasn't been checked against measurements. Where 17 of our saddles' energies from the gas were set against experiments, mostly for small molecules on silicon and metals, r²SCAN+rVV10 was off by 0.38 eV on average (70% of their mean size), and too low in 16. On the same structures the error was 0.30 eV (55%) in rev-vdW-DF2, 0.28 eV (51%) in RPBE. RPBE has no dispersion term, so can put a state that dispersion binds, as it does a large adsorbed molecule, far too high. The methods' agreement is therefore also counted without it. A value “on a cluster” is a hybrid's on the slab, corrected to the named method on a cluster that is cut from it, and so isn't independent of that hybrid's."}], "members": [{"member": "Cl", "note": "Its own record lists a doubt. The program warned of one of its states in HSE06-D3(BJ).", "r²SCAN+rVV10": 2.27, "HSE06-D3(BJ)": 2.54, "rev-vdW-DF2": 1.48, "RPBE": 1.65}, {"member": "H", "r²SCAN+rVV10": 2.73, "HSE06-D3(BJ)": 2.89, "rev-vdW-DF2": 2.13, "RPBE": 2.15, "ωB97M-V on a cluster": 3.3}, {"member": "none", "note": "Its own record lists a doubt. In one of its states a bare dimer is flat, and the methods disagree on what that costs. The program warned of one of its states in HSE06-D3(BJ).", "r²SCAN+rVV10": 1.37, "HSE06-D3(BJ)": 1.52, "rev-vdW-DF2": 1.01, "RPBE": 1.02}], "agreement": {"margin": 0.03, "all methods but RPBE and ωB97M-V on a cluster": {"on_each_member's_sign": {"agree": 3, "disagree": 0}, "on_each_pair's_order": {"agree": 3, "disagree": 0}}, "all methods": {"on_each_member's_sign": {"agree": 3, "disagree": 0}, "on_each_pair's_order": {"agree": 3, "disagree": 0}}, "HSE06-D3(BJ) against r²SCAN+rVV10": {"on_each_member's_sign": {"agree": 3, "disagree": 0}, "on_each_pair's_order": {"agree": 3, "disagree": 0}, "mean_difference": 0.193, "mean_absolute_difference_as_percent_of_the_mean_size": 9.1, "mean_absolute_difference_in_changes_between_members_as_percent_of_their_mean_size": 8.8}, "rev-vdW-DF2 against r²SCAN+rVV10": {"on_each_member's_sign": {"agree": 3, "disagree": 0}, "on_each_pair's_order": {"agree": 3, "disagree": 0}, "mean_difference": -0.583, "mean_absolute_difference_as_percent_of_the_mean_size": 27.5, "mean_absolute_difference_in_changes_between_members_as_percent_of_their_mean_size": 31.6}, "RPBE against r²SCAN+rVV10": {"on_each_member's_sign": {"agree": 3, "disagree": 0}, "on_each_pair's_order": {"agree": 3, "disagree": 0}, "mean_difference": -0.517, "mean_absolute_difference_as_percent_of_the_mean_size": 24.3, "mean_absolute_difference_in_changes_between_members_as_percent_of_their_mean_size": 19.9}}}, {"quantity": "the reaction energy, in eV", "methods_and_checks": [{"for": ["Cl", "none"], "about": "Plane-wave PAW DFT on slabs in the DFT code, with no zero-point terms. A learned potential proposed the structures, r²SCAN+rVV10 converged them, and any other method is a single point on those. This sort of step hasn't been checked against measurements. Where 17 of our saddles' energies from the gas were set against experiments, mostly for small molecules on silicon and metals, r²SCAN+rVV10 was off by 0.38 eV on average (70% of their mean size), and too low in 16. On the same structures the error was 0.30 eV (55%) in rev-vdW-DF2, 0.28 eV (51%) in RPBE. RPBE has no dispersion term, so can put a state that dispersion binds, as it does a large adsorbed molecule, far too high. The methods' agreement is therefore also counted without it."}, {"for": ["H"], "about": "Plane-wave PAW DFT on slabs in the DFT code, with no zero-point terms. A learned potential proposed the structures, r²SCAN+rVV10 converged them, and any other method is a single point on those. This sort of step hasn't been checked against measurements. Where 17 of our saddles' energies from the gas were set against experiments, mostly for small molecules on silicon and metals, r²SCAN+rVV10 was off by 0.38 eV on average (70% of their mean size), and too low in 16. On the same structures the error was 0.30 eV (55%) in rev-vdW-DF2, 0.28 eV (51%) in RPBE. RPBE has no dispersion term, so can put a state that dispersion binds, as it does a large adsorbed molecule, far too high. The methods' agreement is therefore also counted without it. A value “on a cluster” is a hybrid's on the slab, corrected to the named method on a cluster that is cut from it, and so isn't independent of that hybrid's."}], "members": [{"member": "Cl", "note": "Its own record lists a doubt.", "r²SCAN+rVV10": -0.23, "HSE06-D3(BJ)": -0.2, "rev-vdW-DF2": -0.21, "RPBE": -0.25}, {"member": "H", "r²SCAN+rVV10": 0.04, "HSE06-D3(BJ)": 0.04, "rev-vdW-DF2": 0.0, "RPBE": -0.02, "ωB97M-V on a cluster": 0.05}, {"member": "none", "note": "Its own record lists a doubt. In one of its states a bare dimer is flat, and the methods disagree on what that costs.", "r²SCAN+rVV10": -0.29, "HSE06-D3(BJ)": -0.27, "rev-vdW-DF2": -0.29, "RPBE": -0.3}], "agreement": {"margin": 0.03, "all methods but RPBE and ωB97M-V on a cluster": {"on_each_member's_sign": {"agree": 2, "disagree": 0, "too_close_to_tell": 1}, "on_each_pair's_order": {"agree": 3, "disagree": 0}}, "all methods": {"on_each_member's_sign": {"agree": 2, "disagree": 0, "too_close_to_tell": 1}, "on_each_pair's_order": {"agree": 3, "disagree": 0}}, "HSE06-D3(BJ) against r²SCAN+rVV10": {"on_each_member's_sign": {"agree": 3, "disagree": 0}, "on_each_pair's_order": {"agree": 3, "disagree": 0}, "mean_difference": 0.0167, "mean_absolute_difference_as_percent_of_the_mean_size": 8.9, "mean_absolute_difference_in_changes_between_members_as_percent_of_their_mean_size": 9.1}, "rev-vdW-DF2 against r²SCAN+rVV10": {"on_each_member's_sign": {"agree": 2, "disagree": 0, "too_close_to_tell": 1}, "on_each_pair's_order": {"agree": 3, "disagree": 0}, "mean_difference": -0.00667, "mean_absolute_difference_as_percent_of_the_mean_size": 10.7, "mean_absolute_difference_in_changes_between_members_as_percent_of_their_mean_size": 18.2}, "RPBE against r²SCAN+rVV10": {"on_each_member's_sign": {"agree": 2, "disagree": 0, "too_close_to_tell": 1}, "on_each_pair's_order": {"agree": 3, "disagree": 0}, "mean_difference": -0.03, "mean_absolute_difference_as_percent_of_the_mean_size": 16.1, "mean_absolute_difference_in_changes_between_members_as_percent_of_their_mean_size": 15.2}}}]}